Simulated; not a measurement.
{"formula": "BaF2", "space_group": "Fm-3m", "property": "the electronic and static permittivities, Born charges and optical vibrations at Γ", "method": {"name": "the dielectric response, starting from the crystal as relaxed in BLYP", "program": "our DFT code", "run_in": "BLYP", "as_run": ["Our DFT code calculated the response to a field and the vibrations at Γ by perturbation theory in BLYP, for the relaxed crystal."], "by_quantity": ["birefringence: BLYP, of the electrons alone, at long wavelengths; in size", "refractive index: BLYP, of the electrons alone, at long wavelengths"], "in_general": "Perturbation theory gives the electronic permittivity and, except in most magnets, the Born charges. Where it can't take the ground state's functional, another stands in. Harmonic vibrations give the ions' part. Against measurements, r²SCAN's electronic permittivity was typically 5% off (HSE06's 2%), at worst 31% high or 66% low, and the top frequency 3%. Across 120 crystals, r²SCAN's static permittivity was typically 4% off below 20, and 21% above. Our DFT code gives the electrons' response and force constants. A repeat uses VASP. Our own scripts take slopes where runs give only forces or Berry phases, impose symmetry and sum rules, find the modes, and apply Gonze and Lee's formulas."}, "notes": ["Our DFT code calculated the response to a field and the vibrations at Γ by perturbation theory in BLYP, for the relaxed crystal."], "values": {"electronic_permittivity": 2.28, "static_permittivity": 9.0, "refractive_index": 1.51, "birefringence": 0, "lowest_optical_vibration_at_Γ_in_cm⁻¹": 160, "highest_vibration_at_Γ_without_the_longitudinal_shift_in_cm⁻¹": 226, "highest_vibration_at_Γ_with_the_longitudinal_shift_in_cm⁻¹": 317}, "structure": {"cell": {"a": 6.317}, "sites": [["Ba", "4a", 0, 0, 0], ["F", "8c", 0.25, 0.25, 0.25]], "relaxed_in": "BLYP", "starting_structure": "a measured one from the Crystallography Open Database"}, "notes_on_the_results": {"notes": ["Electronic permittivity ε∞, with the ions held: 2.28. Well below the gap and above the vibrations, the mean gives a refractive index of 1.510.", "Born charges in e, as means over directions: Ba +2.55, F −1.28.", "Static permittivity, with the ions free and the cell held: 8.99. The ions' part comes from the vibration at 160 cm⁻¹, whose kinetic energy is 78% F and 22% Ba.", "Optical vibrations at Γ, without the longitudinal shift, in cm⁻¹: 160* (×3), 226 (×3). Those marked * are infrared-active. The lowest one's kinetic energy is 78% F and 22% Ba, and the highest one's 100% F. With the field that a long polar wave brings, the highest frequency in any direction is 317 cm⁻¹, and that vibration's kinetic energy is 78% F and 22% Ba."]}, "run_times": {"this_calculation": ["Our DFT code, BLYP DFPT Γ-point phonons, permittivity and Born charges with their ground state (3 atoms, 5×5×5 k-mesh): 12 s on 4 vCPUs (Intel Xeon)."]}}